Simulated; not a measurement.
{"series": "Knocking atoms off Ge(100)-(2×1), with one Cl on each dimer atom, along the normal", "what_changes": "the kicked atoms", "about": "These values are gathered from the members' own records, and the series may have further members that aren't given here. A pair of members is compared in the methods that have both. The methods disagree on it if two put it in opposite orders, each by more than any stated margin, and it's otherwise too close to tell if one is within that margin. Signs are counted likewise. A percentage is null where the mean size is within the margin. Agreement between methods doesn't show that they're right.", "quantities": [{"quantity": "the least kick that takes it off, in eV", "methods_and_checks": ["Molecular dynamics in r²SCAN in VASP, on few k-points, with each threshold found to within 3%. Where surfaces are compared, each has one site, chosen for its few bonds to the host, and beside a foreign atom if any is. It needn't be the easiest site. A group's atoms all get the same velocity, and the threshold for a recoil of just one of them could be quite different. A sample was searched again in other functionals. Three thresholds in r²SCAN were checked against electron-beam damage. A threshold's largest part is the energy to free an atom, which was checked by 24 elements' cohesive energies, without zero-point or spin–orbit terms. In r²SCAN those are a mean of 0.36 eV (6%) off, and the differences between elements 0.51 eV (25%), of which 94% have the right sign. The three thresholds meet the marks that were set beforehand, but those differences miss theirs, of 20%, so a comparison between elemental solids is rough."], "members": [{"member": "Cl from atom 75, with 1 bond to Ge", "r²SCAN": 3.98}, {"member": "Ge from atom 40, with 4 bonds to Ge", "note": "It probably has to squeeze past another atom.", "r²SCAN": 10.1}, {"member": "GeCl from atom 48, with 3 bonds to Ge", "r²SCAN": 6.32}]}, {"quantity": "the frozen removal energy, in eV", "methods_and_checks": ["In VASP, on few k-points. The energy to take the kicked atoms far away with every atom frozen, theirs and the slab's, as single points on the r²SCAN structure. The slab and the free atoms are each neutral, and each the lowest that a few starting spins led to. The other methods start from r²SCAN's electronic states, and only rVV10 has long-range dispersion. Nothing relaxes, so it's more than a desorption energy. It can't be measured."], "members": [{"member": "Cl from atom 75, with 1 bond to Ge", "r²SCAN": 3.52, "r²SCAN+rVV10": 3.63, "PBEsol": 3.77, "RPBE": 3.24, "HSE06": 3.5}, {"member": "Ge from atom 40, with 4 bonds to Ge", "r²SCAN": 7.23, "r²SCAN+rVV10": 7.41, "PBEsol": 7.18, "RPBE": 6.02, "HSE06": 7.38}, {"member": "GeCl from atom 48, with 3 bonds to Ge", "r²SCAN": 4.82, "r²SCAN+rVV10": 5.09, "PBEsol": 4.69, "RPBE": 3.73, "HSE06": 4.87}], "agreement": {"margin": 0.1, "all methods": {"on_each_member's_sign": {"agree": 3, "disagree": 0}, "on_each_pair's_order": {"agree": 3, "disagree": 0}}, "r²SCAN+rVV10 against r²SCAN": {"on_each_member's_sign": {"agree": 3, "disagree": 0}, "on_each_pair's_order": {"agree": 3, "disagree": 0}, "mean_difference": 0.187, "mean_absolute_difference_as_percent_of_the_mean_size": 3.6, "mean_absolute_difference_in_changes_between_members_as_percent_of_their_mean_size": 4.3}, "PBEsol against r²SCAN": {"on_each_member's_sign": {"agree": 3, "disagree": 0}, "on_each_pair's_order": {"agree": 3, "disagree": 0}, "mean_difference": 0.0233, "mean_absolute_difference_as_percent_of_the_mean_size": 2.8, "mean_absolute_difference_in_changes_between_members_as_percent_of_their_mean_size": 10.2}, "RPBE against r²SCAN": {"on_each_member's_sign": {"agree": 3, "disagree": 0}, "on_each_pair's_order": {"agree": 3, "disagree": 0}, "mean_difference": -0.86, "mean_absolute_difference_as_percent_of_the_mean_size": 16.6, "mean_absolute_difference_in_changes_between_members_as_percent_of_their_mean_size": 25.1}, "HSE06 against r²SCAN": {"on_each_member's_sign": {"agree": 3, "disagree": 0}, "on_each_pair's_order": {"agree": 3, "disagree": 0}, "mean_difference": 0.06, "mean_absolute_difference_as_percent_of_the_mean_size": 1.4, "mean_absolute_difference_in_changes_between_members_as_percent_of_their_mean_size": 4.6}}}]}